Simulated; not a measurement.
{"formula": "MgCN2", "space_group": "R-3m", "property": "Raman spectrum", "method": {"name": "harmonic modes at Γ, from force constants, Born charges and Raman tensors by perturbation theory in r²SCAN, with Placzek's formula for a powder's areas at 532 nm and 300 K, off resonance", "program": "The DFT code, with our own scripts for the modes, their symmetries and their areas", "known_error": "In our tests on 40 insulators, half of 110 measured Raman lines were met within 1.4%, and nine in ten within 7%; the line of largest area was the one that is measured strongest in 8 of 10 crystals (whose spectra we took from memory), and no efficiency was set against a measured one."}, "notes": ["Strongest means of largest area. Widths aren't calculated, and a narrow line may stand taller.", "The remaining notes are on the crystal's structure and ground state.", "The gap in r²SCAN is typically 20 to 30% too narrow, by our tests."], "caution": "The crystal's structure or ground state is in some doubt; see the notes after the results.", "structure": {"cell": {"a": 3.264, "c": 14.125}, "sites": [["Mg", "3a", 0, 0, 0], ["C", "3b", 0, 0, 0.5], ["N", "6c", 0, 0, 0.4134]], "relaxed_in": "r²SCAN", "starting_structure": "a calculated one from the Materials Project"}, "values": {"lines_allowed_by_symmetry": 2, "strongest_line_cm-1": 1355, "strongest_line_percent_of_area": 70, "strongest_line_efficiency_1e-9_per_cm_per_sr": 210, "total_efficiency_1e-9_per_cm_per_sr": 300, "lines": [{"frequency_cm-1": 260, "symmetry": "Eg", "area_percent_of_strongest": 42, "kinetic_energy_and_motion": "N 100%; turns CN₂ groups"}, {"frequency_cm-1": 1355, "symmetry": "A1g", "area_percent_of_strongest": 100, "kinetic_energy_and_motion": "N 100%; stretches C–N symmetrically"}], "optical_modes_by_where_symmetry_allows_them": {"Raman": "A1g + Eg", "infrared": "2A2u + 2Eu"}, "mean_electronic_permittivity": 3.21}, "ground_state": {"method": "r²SCAN", "program": "dft", "energy_above_hull_meV_per_atom": 0, "magnetic_order": "none"}, "notes_on_the_results": {"notes": ["A separate calculation of its harmonic spectrum, by frozen waves, found no imaginary mode at its own wavevectors.", "The remaining notes are on the crystal's structure and ground state.", "Learned potentials relaxed some other structures of this formula and put them higher, and DFT didn't calculate them, so one may still be lower."]}, "run_times": {"this_property": ["r²SCAN DFPT Γ-point phonons, permittivity and Born charges with their ground state (4 atoms, 196 k-points, 256-point k-mesh for the field's response in a reduced basis): 86 s on 4 vCPUs (Intel Xeon).", "r²SCAN DFPT Raman tensors and χ⁽²⁾ with their ground state (4 atoms, 5×5×5 k-mesh, 10×10×10 k-mesh for the field's response in a reduced basis): 48 s on 16 vCPUs (AMD EPYC).", "Together these used 19 vCPU-minutes."]}}